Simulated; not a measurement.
{"formula": "NiSbAs", "space_group": "P2/m", "property": "electric field gradients and quadrupole couplings", "method": {"name": "r²SCAN", "program": "our DFT code", "known_error": "In our tests on 74 crystals, 83 quadrupole couplings of various elements lay typically 10% from the measured ones, and within 25% four times in five, though small ones can be far off."}, "notes": ["The gradients are for atoms at rest. Vzz is the tensor's principal value of largest size. A coupling is the size of eQVzz/h, for the isotope's tabulated quadrupole moment Q (Stone, IAEA, INDC(NDS)-0833, 2021). A site's number counts its element's sites in the structure's order.", "Spin–orbit coupling is left out, which can move the gradients at and beside Sb. In our tests it moved some heavy elements' by next to nothing, and Bi's in Bi₂Se₃ by over half."], "caution": "Some of these results are doubtful; see the notes after them.", "structure": {"cell": {"a": 4.965, "b": 3.727, "c": 6.082, "beta": 92.82}, "sites": [["Ni", "1a", 0, 0, 0], ["Ni", "1h", 0.5, 0.5, 0.5], ["Sb", "2m", 0.2236, 0, 0.6481], ["As", "2n", 0.2939, 0.5, 0.1256]], "relaxed_in": "r²SCAN", "starting_structure": "a calculated one from the Open Quantum Materials Database"}, "values": {"sites": {"Ni1": {"Vzz_1e21_V_per_m2": 0.93, "asymmetry": 0.56, "isotope": "61Ni", "quadrupole_coupling_size_MHz": 3.66, "highest_NQR_line_MHz": 1.92}, "Ni2": {"Vzz_1e21_V_per_m2": 1.8, "asymmetry": 0.86, "isotope": "61Ni", "quadrupole_coupling_size_MHz": 7.05, "highest_NQR_line_MHz": 3.94}, "Sb": {"Vzz_1e21_V_per_m2": 12.1, "asymmetry": 0.83, "isotope": "121Sb", "quadrupole_coupling_size_MHz": 158, "highest_NQR_line_MHz": 43.1}, "As": {"Vzz_1e21_V_per_m2": 7.91, "asymmetry": 0.52, "Vzz_axis": "towards a neighbouring As", "isotope": "75As", "quadrupole_coupling_size_MHz": 59.4, "highest_NQR_line_MHz": 31.1}}}, "ground_state": {"method": "r²SCAN", "program": "our DFT code", "energy_above_hull_meV_per_atom": 61, "magnetic_order": "none"}, "notes_on_the_results": {"notes": ["By Löwdin's projections, As's p orbital along the axis of Vzz holds 1.05 electrons, and the two across it 1.22 each on average. These counts move charge from anions to cations, so they compare only between sites with like neighbours, and to about 0.03 electron. In our tests an imbalance of under 0.2 electron followed the gradient poorly.", "The gradient at Ni1 and Ni2 is less sure than the known error says. In our repeats of gradients over 0.3 × 10²¹ V/m² that passed our other checks, our DFT code's and VASP's sizes differed by over a quarter at 17 of 48 sites of Ni and 12 of 44 of Ir, against 4% of all others.", "At Ni1, Ni2 and Sb, a coarser mesh of k-points may change the gradient by up to a quarter, or by 0.04 × 10²¹ V/m² where it is small.", "Where the asymmetry is near 1, Vzz's sign and axis say little.", "The remaining notes are on the crystal's structure and ground state.", "Another structure of this formula, one from Alexandria in space group Pmn2_1, lies 50 meV per atom below the crystal."]}, "run_times": {"this_property": ["Our DFT code, r²SCAN single point with electric field gradients, 2 runs (6 atoms): 34 s (1,638 k-points) and 2.3 min (3,366 k-points) on 16 vCPUs (Intel Xeon).", "Our DFT code, r²SCAN single point (6 atoms, 756 k-points): 49 s on 4 vCPUs (Intel Xeon).", "Together these used 49 vCPU-minutes."]}}